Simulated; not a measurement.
{"material": "I4/mcm Fe₂B(001) on Pnma HfSi(210)", "family": "joints between two conductors", "design": {"substrate": "HfSi", "film": "Fe2B", "fit": 1}, "method": "One abrupt interface between two stoichiometric slabs in vacuum, at 0 K, with the film strained to the substrate. Indices are on the axes of each space group's standard setting. Each crystal was relaxed beforehand in r²SCAN+rVV10 in VASP. The learned potential PET-MAD ranked its faces and endings, and with D3 chose the arrangement, and but for magnetic metals and some other magnets set the film's thinning and inner displacements and each slab's far face, which DFT holds as they are. r²SCAN+rVV10 in our DFT code (PAW, 480 eV, dipole correction) relaxed up to 6 Å on each side of the interface, and the same atoms of each slab alone, for up to three pairs of endings. The values are those of the pair with the highest work of separation less the cost of its two cuts, which is the potential's less what the bare slabs gain in DFT.", "check_against_measurements": {"summary": "The works were compared with published values for 30 pairs. The 6 pairs of solid elements, whose values rest on estimated surface energies, were 0.27 J/m² off (root mean square), but the 24 of a metal on a carbide, nitride or boride, mostly measured as liquid drops and then raised by 28% (the median by which the solid metals' calculated surface energies exceed their liquids' measured surface tensions), were 1.3 J/m² too high on average, and their differences hardly beat predicting none (1.15 against 1.26 J/m²). The work functions of 41 faces, nearly all of elements, were 0.31 eV off, and 0.11 eV too low on average. Works between other compounds, and the distance, are unchecked. About a fifth of the library was added after this comparison: most of its magnets, ordered alloys and semimetals, every crystal of over 24 atoms, and those with Pr, Nd or a noble gas.", "properties": {"work of separation": {"bar": "missed, with an error in a change of 1.18 J/m², against a bar of 0.45 and 1.44 for predicting no change", "least_change_taken_as_resolved": "1.45 J/m²"}, "contact potential": {"bar": "missed, with an error in a change of 0.41 eV, against a bar of 0.30 and 0.82 for predicting no change", "least_change_taken_as_resolved": "0.45 eV"}}}, "warnings": ["Nothing tests how far the two crystals would react in time, or whether this interface could be grown. Other faces, endings or oxygen contents can give very different values."], "substrate": {"formula": "HfSi", "space_group": "Pnma", "lattice_lengths_A": [6.853, 3.761, 5.218], "face": "(210)", "cells_in_the_ending": 1, "outer_planes_before_relaxing": "Hf₂Si₂, Hf₂Si₂ at 0.8 Å, Hf₂Si₂ at 2.6 Å", "on_the_relaxed_bare_face": "each element's outermost atom lies at a depth of 0.0 Å for Si and 0.4 Å for Hf", "bare_work_function_eV": 4.21}, "film": {"formula": "Fe2B", "space_group": "I4/mcm", "lattice_lengths_A": [5.081, 5.081, 4.226], "face": "(001)", "cells_in_the_ending": 1, "outer_planes_before_relaxing": "B₂, Fe₄ at 1.1 Å, B₂ at 2.1 Å", "on_the_relaxed_bare_face": "each element's outermost atom lies at a depth of 0.0 Å for B and 0.7 Å for Fe", "note": "The lattice lengths are the unstrained crystal's, and the bare levels the strained film's.", "bare_work_function_eV": 5.48}, "fit": "2 cells of Fe₂B(001) on 1 of HfSi(210), with [010] along [001], in 53.1 Å² and 112 atoms; the film is strained by +2.7% and +0.1% in the plane and −1.6% along its normal", "values": {"work_of_separation_J_per_m2": 3.45, "shortest_distance_across_A": 2.15, "contact_potential_eV": 1.28}, "standard_errors": {"work_of_separation_J_per_m2": 0.15, "contact_potential_eV": 0.12, "shortest_distance_across_A": 0.02}, "definitions": {"work_of_separation_J_per_m2": "The energy to part the interface into two relaxed slabs, with the film still strained.", "shortest_distance_across_A": "The shortest distance between an atom of the substrate and one of the film.", "contact_potential_eV": "The film's work function less the substrate's, on the bare faces that join.", "standard_errors": "Rough allowances for tied endings, a field in a slab, charge in r²SCAN's bands or a semimetal's gap on the k-mesh. They aren't statistical, and leave out the method's own error."}, "search": ["the learned potential PET-MAD, with D3's dispersion, relaxed 30 placings of 3 pairs of endings, and has a work of separation of 4.65 J/m² for this one", "HfSi ends, before relaxing and in one cell of its face, in Hf₂Si₂, Hf₂Si₂ at 0.8 Å, Hf₂Si₂ at 2.6 Å", "Fe₂B ends, before relaxing and in one cell of its face, in B₂, Fe₄ at 1.1 Å, B₂ at 2.1 Å", "the potential has no spin, and was given Cr in place of Fe", "in the search, ferromagnetic Fe₂B kept its bulk's structure throughout"], "other_endings": ["in the same DFT with Fe₂B ending in B, Fe₄ at 1.1 Å, B₂ at 2.1 Å (the cut goes through a plane of B₂, and leaves it partly filled, with B), which ranks 0.07 J/m² behind: contact potential +1.04 eV and work of separation 3.75 J/m², with a bare work function of 5.25 eV for Fe₂B and B–Si nearest across (its joined cell's furthest atom, of Si, moved 0.37 Å)", "in the same DFT with Fe₂B ending in Fe₄, B₂ at 1.1 Å, Fe₄ at 2.1 Å, which ranks 0.66 J/m² behind: contact potential +0.48 eV and work of separation 3.55 J/m², with a bare work function of 4.68 eV for Fe₂B and Fe–Si nearest across (its joined cell's furthest atom, of Si, moved 0.31 Å)", "another pair of endings ties with the first, in this ranking or in the potential's alone, so its values could have come first"], "bonding": "shortest distance across 2.15 Å (B–Si, the film's atom first); contacts within 1.17 times their covalent radii and 0.7 Å of both atoms' shortest: B–Si 7.5 per nm² at 2.15–2.21 Å, B–Hf 11.3 per nm² at 2.25–2.64 Å, Fe–Si 11.3 per nm² at 2.30–2.73 Å, Fe–Hf 9.4 per nm² at 2.67–3.16 Å", "structure": {"cell_A": [[5.218, 0.0, 0.0], [0.0, 10.176, 0.0], [0.0, 0.0, 38.4]], "symbols": "Si Si Hf Hf Hf Hf Si Si Si Si Hf Hf Hf Hf Si Si Si Si Hf Hf Hf Hf Si Si Si Si Hf Hf Hf Hf Si Si Si Si Hf Hf Hf Hf Si Si Fe Fe Fe Fe B B Fe Fe Fe Fe B B Fe Fe Fe Fe B B Fe Fe Fe Fe B B Fe Fe Fe Fe B B Fe Fe Fe Fe B B Fe Fe Fe Fe B B Fe Fe Fe Fe B B Fe Fe Fe Fe B B Fe Fe Fe Fe B B Fe Fe Fe Fe B B Fe Fe Fe Fe B B", "substrate_atoms": 40, "positions_from_the_learned_potential_A": [[1.86, 7.06, 7.36], [0.75, 1.98, 7.36], [0.63, 9.51, 7.77], [1.98, 4.42, 7.77], [4.55, 6.49, 8.24], [3.27, 1.4, 8.24], [3.29, 8.87, 8.1], [4.54, 3.78, 8.1], [1.93, 9.81, 10.03], [0.67, 4.72, 10.03], [0.64, 2.03, 10.16], [1.97, 7.12, 10.16], [4.58, 9.17, 10.67], [3.24, 4.08, 10.68], [3.33, 1.4, 10.88], [4.49, 6.49, 10.88], [1.88, 2.33, 12.55], [0.73, 7.42, 12.55], [0.65, 4.73, 12.71], [1.95, 9.82, 12.71], [4.56, 1.72, 13.22], [3.26, 6.81, 13.22], [3.34, 4.12, 13.38], [4.49, 9.21, 13.38], [1.87, 5.06, 15.07], [0.76, 10.1, 15.12], [0.63, 7.45, 15.23], [1.96, 2.37, 15.19], [4.5, 4.47, 15.8], [3.3, 9.51, 15.85], [3.2, 6.85, 15.92], [4.58, 1.72, 15.82], [2.08, 7.83, 18.52], [0.58, 2.75, 17.61], [0.93, 0.12, 17.88], [1.69, 5.19, 17.83], [4.68, 7.11, 18.08], [3.15, 2.3, 17.9], [3.66, 9.59, 18.58], [4.15, 4.55, 18.56], [2.19, 2.71, 31.04], [3.94, 9.5, 31.04], [4.8, 1.86, 31.04], [1.33, 0.16, 31.04], [0.45, 3.56, 30.0], [3.06, 1.01, 30.0], [4.8, 0.16, 28.96], [1.33, 1.86, 28.96], [2.19, 9.5, 28.96], [3.94, 2.71, 28.96], [3.06, 1.01, 27.92], [0.45, 3.56, 27.92], [2.19, 2.71, 26.88], [3.94, 9.5, 26.88], [4.8, 1.86, 26.88], [1.33, 0.16, 26.88], [0.45, 8.65, 25.84], [3.06, 1.01, 25.84], [4.8, 0.16, 24.8], [1.33, 1.86, 24.8], [2.19, 9.5, 24.8], [3.94, 2.71, 24.8], [3.06, 1.01, 23.76], [0.45, 8.65, 23.76], [2.19, 2.71, 22.72], [3.94, 9.5, 22.72], [4.8, 1.86, 22.72], [1.33, 0.16, 22.72], [0.45, 8.65, 21.68], [3.06, 1.01, 21.68], [4.8, 0.16, 20.64], [1.33, 1.86, 20.64], [2.19, 9.5, 20.64], [3.94, 2.71, 20.64], [3.06, 1.01, 19.6], [0.45, 8.65, 19.6], [2.19, 7.8, 31.04], [3.94, 4.41, 31.04], [4.8, 6.95, 31.04], [1.33, 5.25, 31.04], [0.45, 8.65, 30.0], [3.06, 6.1, 30.0], [4.8, 5.25, 28.96], [1.33, 6.95, 28.96], [2.19, 4.41, 28.96], [3.94, 7.8, 28.96], [3.06, 6.1, 27.92], [0.45, 8.65, 27.92], [2.19, 7.8, 26.88], [3.94, 4.41, 26.88], [4.8, 6.95, 26.88], [1.33, 5.25, 26.88], [0.45, 3.56, 25.84], [3.06, 6.1, 25.84], [4.8, 5.25, 24.8], [1.33, 6.95, 24.8], [2.19, 4.41, 24.8], [3.94, 7.8, 24.8], [3.06, 6.1, 23.76], [0.45, 3.56, 23.76], [2.19, 7.8, 22.72], [3.94, 4.41, 22.72], [4.8, 6.95, 22.72], [1.33, 5.25, 22.72], [0.45, 3.56, 21.68], [3.06, 6.1, 21.68], [4.8, 5.25, 20.64], [1.33, 6.95, 20.64], [2.19, 4.41, 20.64], [3.94, 7.8, 20.64], [3.06, 6.1, 19.6], [0.45, 3.56, 19.6]], "relaxed_positions_A": [[1.86, 7.06, 7.36], [0.75, 1.98, 7.36], [0.63, 9.51, 7.77], [1.98, 4.42, 7.77], [4.55, 6.49, 8.24], [3.27, 1.4, 8.24], [3.29, 8.87, 8.1], [4.54, 3.78, 8.1], [1.93, 9.81, 10.03], [0.67, 4.72, 10.03], [0.64, 2.03, 10.16], [1.97, 7.12, 10.16], [4.58, 9.17, 10.67], [3.24, 4.08, 10.68], [3.33, 1.4, 10.88], [4.49, 6.49, 10.88], [1.88, 2.33, 12.55], [0.73, 7.42, 12.55], [0.65, 4.73, 12.71], [1.95, 9.82, 12.71], [4.56, 1.72, 13.22], [3.26, 6.81, 13.22], [3.34, 4.12, 13.38], [4.49, 9.21, 13.38], [1.84, 5.08, 15.1], [0.73, 10.16, 15.09], [0.61, 7.49, 15.26], [1.94, 2.41, 15.23], [4.5, 4.48, 15.81], [3.26, 9.56, 15.86], [3.22, 6.87, 15.89], [4.52, 1.78, 15.85], [1.89, 7.87, 17.77], [0.59, 2.77, 17.69], [0.73, 0.1, 17.81], [1.73, 5.2, 17.86], [4.56, 7.14, 18.12], [3.16, 2.11, 18.04], [3.48, 9.58, 18.64], [4.22, 4.49, 18.6], [2.23, 2.73, 31.0], [3.98, 9.52, 31.0], [4.84, 1.89, 31.0], [1.37, 0.19, 31.0], [0.5, 3.58, 29.96], [3.1, 1.04, 29.96], [4.84, 0.19, 28.92], [1.37, 1.89, 28.92], [2.23, 9.52, 28.92], [3.98, 2.73, 28.92], [3.1, 1.04, 27.88], [0.5, 3.58, 27.88], [2.23, 2.73, 26.84], [3.98, 9.52, 26.84], [4.84, 1.89, 26.84], [1.37, 0.19, 26.84], [0.5, 8.67, 25.8], [3.1, 1.04, 25.8], [4.84, 0.19, 24.76], [1.37, 1.89, 24.76], [2.23, 9.52, 24.76], [3.98, 2.73, 24.76], [3.1, 1.03, 23.69], [0.49, 8.66, 23.74], [2.23, 2.76, 22.68], [3.97, 9.48, 22.68], [4.86, 1.9, 22.69], [1.33, 0.18, 22.69], [0.46, 8.65, 21.6], [3.1, 1.03, 21.75], [4.82, 0.21, 20.58], [1.33, 1.9, 20.56], [2.13, 9.52, 20.6], [4.07, 2.73, 20.57], [3.04, 1.01, 20.0], [0.44, 8.69, 19.69], [2.23, 7.82, 31.0], [3.98, 4.43, 31.0], [4.84, 6.98, 31.0], [1.37, 5.28, 31.0], [0.5, 8.67, 29.96], [3.1, 6.13, 29.96], [4.84, 5.28, 28.92], [1.37, 6.98, 28.92], [2.23, 4.43, 28.92], [3.98, 7.82, 28.92], [3.1, 6.13, 27.88], [0.5, 8.67, 27.88], [2.23, 7.82, 26.84], [3.98, 4.43, 26.84], [4.84, 6.98, 26.84], [1.37, 5.28, 26.84], [0.5, 3.58, 25.8], [3.1, 6.13, 25.8], [4.84, 5.28, 24.76], [1.37, 6.98, 24.76], [2.23, 4.43, 24.76], [3.98, 7.82, 24.76], [3.11, 6.13, 23.72], [0.5, 3.6, 23.72], [2.2, 7.8, 22.64], [3.99, 4.44, 22.66], [4.85, 6.96, 22.68], [1.4, 5.29, 22.66], [0.54, 3.61, 21.66], [3.13, 6.12, 21.6], [4.96, 5.33, 20.61], [1.42, 7.0, 20.45], [2.33, 4.38, 20.57], [3.93, 7.86, 20.61], [3.17, 6.07, 19.74], [0.65, 3.64, 19.7]], "largest_force_eV_per_A": 0.072}, "run_times": ["structure search with the learned potential PET-MAD and D3 (112 atoms): 168 s on 16 vCPUs (Intel Xeon).", "r²SCAN+rVV10 relaxation of a slab in our DFT code, 7 runs (40 to 112 atoms): 76 to 2,930 s each on 16 vCPUs (AMD EPYC).", "r²SCAN+rVV10 single point of a slab in our DFT code, 3 runs (112 atoms): 416 to 615 s each on 60 vCPUs (AMD EPYC, Intel Xeon).", "r²SCAN+rVV10 single point of a slab in our DFT code, 4 runs (40 to 72 atoms): 52 to 171 s each on 16 vCPUs (AMD EPYC).", "r²SCAN+rVV10 single point of a slab in our DFT code, with no result as it stopped with an error, 6 runs: 390 to 516 s each on 16 vCPUs (AMD EPYC, Intel Xeon)."]}